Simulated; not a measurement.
{"formula": "Zr3Sn", "space_group": "Pm-3n", "property": "surface energy and work function", "of": {"face": "(1 1 0)", "terminations": ["Sn, with Zr at 1.00 Å beneath it as cut", "Zr, with Zr at 1.00 Å and Zr at 1.99 Å beneath it as cut"]}, "method": {"name": "r²SCAN on a slab", "program": "dft", "known_error": "In our r²SCAN tests on four faces of Fe and Ni, work functions were 0.25 to 1.0 eV too low, and Fe's mean surface energy matched measurement; other magnets' are untested."}, "notes": ["The slab was started in the crystal's magnetic order, and no other was tried at the face.", "The surface stress is rough: in our test on one face of a metal, it went from 0.8 to 1.9 N/m with the mesh and the thickness.", "The slab's two sides differ, so its energy and stress are their means, and any pair of numbers is in the order of the terminations.", "The slab is bare and stoichiometric. A learned potential (PET-OMat) chose its cut and starting positions, from which r²SCAN relaxed it, with its middle held. A reconstruction may have been missed, and no other thickness was tried.", "The values leave out spin–orbit coupling."], "caution": "The crystal's structure or ground state is in some doubt; see the notes after the results.", "values": {"mean_surface_energy_J_per_m2": 1.66, "work_function_eV": [4.66, 3.27], "mean_tensile_surface_stress_averaged_over_directions_N_per_m": 1.6, "outer_atoms_move_out_from_slab_middle_A": [{"Sn": -0.23}, {"Zr": -0.13}]}, "structure": {"cell": {"a": 5.637}, "sites": [["Zr", "6c", 0.25, 0, 0.5], ["Sn", "2a", 0, 0, 0]], "relaxed_in": "r²SCAN", "starting_structure": "a calculated one from the Materials Project", "slab": {"atoms": 24, "thickness_A": 12.0, "surface_cell": {"a": 5.64, "b": 7.97, "gamma": 90.0}}}, "ground_state": {"method": "r²SCAN", "program": "dft", "energy_above_hull_meV_per_atom": 24, "magnetic_order": "ferromagnetic"}, "notes_on_the_results": {"notes": ["The cut breaks 26.7 Zr–Sn (3.15 Å) and 22.3 Zr–Zr (2.82 to 3.45 Å) bonds per nm², for the two new faces together.", "Another cut of this face gives 1.68 J/m².", "The remaining notes are on the crystal's structure and ground state.", "DFT often gives a metal weak moments that the real one lacks, so this one's may not be real."]}, "run_times": {"this_property": ["The learned potential PET-OMat, first guess at the structure, which DFT may not use (8 atoms): 10 s on 4 vCPUs (AMD EPYC).", "The learned potential PET-OMat, screening and relaxations of candidate slabs, 3 runs (at most 96 atoms): from 35 s (1 face) to 1.7 min (8 faces) on 16 vCPUs, summing to 3.0 min.", "r²SCAN relaxation in a fixed cell, 5 runs (spin-polarised, cell with vacuum, 5 steps): from 51 s (16 atoms, 49 k-points) to 7.9 min (24 atoms, 35 k-points) on 16 vCPUs, summing to 15 min.", "r²SCAN single point, 6 runs (spin-polarised): from 28 s (16 atoms, 588 k-points) to 5.2 min (24 atoms, 70 k-points, cell with vacuum) on 16 vCPUs (AMD EPYC), summing to 15 min.", "r²SCAN single point, 3 runs (8 atoms, spin-polarised): from 56 s (1,200 k-points) to 4.3 min (1,218 k-points) on 4 vCPUs (AMD EPYC), summing to 7.5 min.", "Together these used 9.3 vCPU-hours.", "These runs were for 5 cuts of its faces together."]}}